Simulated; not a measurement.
{"formula": "ScZr2Sb", "space_group": "Cmcm", "property": "orbital make-up of the electronic states", "method": {"name": "r²SCAN, with Löwdin's projections of the states", "program": "our DFT code", "known_error": "In our tests on 61 crystals, our DFT code and VASP agreed within 0.05 eV on a centre and 1 point on a share nine times in ten, but another choice of orbitals often changes a share by 10 to 60% of itself, and typically moves a centre by 0.1 eV, or by 0.3 for an early metal's d and 0.7 for a metal's p."}, "notes": ["Our DFT code projects the states on free atoms' orbitals, made orthogonal by Löwdin's method, and our own script averages over energy, so counts and shares are approximate.", "A shell's centre is the mean energy of the middle 80% of its filled states, over all its element's atoms, and its marks are the means around their 10% and 90% points. Its count includes its share of the bonds, so a formally empty shell has one too.", "Energies are from the Fermi level, and states are counted down to −17 eV. A shell may have gaps between its marks, so its centre is a mean and needn't be a level. Weight in a distant band can pull a mark far out, and the centre too.", "Densities of states are of both spins, and are converged to about 5%, except beside narrow peaks and in dips. Those at the Fermi level are averaged over about 0.1 eV, so beside a steep edge they take in its tail.", "The rest of the states lies in shells that aren't named, such as most elements' outer s, or in no orbital, as between the atoms. Most metals' empty p shells aren't projected on, so their neighbours' counts and shares take in part of that weight.", "The d shell of Sc is wide enough to take in part of the neighbours' states, so its weight in the filled states and at the Fermi level can be too high.", "These states are calculated without spin–orbit coupling, which would split Sb 5p."], "values": {"filled_shells": {"Sc 3d": {"electrons_per_atom": 1.8, "centre_eV": -1.74, "lower_mark_eV": -5.3, "upper_mark_eV": -0.1}, "Zr 4d": {"electrons_per_atom": 3.2, "centre_eV": -1.49, "lower_mark_eV": -3.4, "upper_mark_eV": -0.4}, "Sb 5s": {"electrons_per_atom": 1.5, "centre_eV": -10.09, "lower_mark_eV": -10.6, "upper_mark_eV": -8.5}, "Sb 5p": {"electrons_per_atom": 4.0, "centre_eV": -3.38, "lower_mark_eV": -4.7, "upper_mark_eV": -1.7}}, "states_at_the_fermi_level_per_eV_per_atom": 0.89, "mean_states_per_eV_per_atom_in_ranges_from_the_fermi_level": {"−1.5 to 0 eV": 0.83, "−0.3 to 0 eV": 0.9, "0 to 0.3 eV": 0.81, "0 to 1.5 eV": 0.92}, "shares_at_the_fermi_level_percent": {"Zr 4d": 45, "Sc 3d": 42, "Sb 5p": 3, "the rest": 10}, "states_at_the_fermi_level_per_eV_per_atom_of_its_element": {"Sc 3d": 1.51, "Zr 4d": 0.8, "Sb 5s": 0.012, "Sb 5p": 0.1}}, "structure": {"cell": {"a": 4.257, "b": 20.637, "c": 4.276}, "sites": [["Sc", "4c", 0, 0.1912, 0.25], ["Zr", "4c", 0, 0.5569, 0.25], ["Zr", "4c", 0, 0.943, 0.25], ["Sb", "4c", 0, 0.3323, 0.25]], "relaxed_in": "r²SCAN", "starting_structure": "a calculated one from the Alexandria database"}, "ground_state": {"method": "r²SCAN", "program": "our DFT code", "energy_above_hull_meV_per_atom": 0, "magnetic_order": "none"}, "notes_on_the_results": {"notes": ["Within 1.5 eV of the Fermi level the density of states, per eV and atom and averaged over about 0.1 eV, is highest (1.18) at +0.60 eV. Within 1.5 eV of the Fermi level it is lowest (0.56) at −0.40 eV."]}, "run_times": {"this_property": ["Our DFT code, r²SCAN single point with density of states (8 atoms, 648 k-points, 3,840-point k-mesh for the density of states): 44 s on 16 vCPUs (Intel Xeon)."]}}